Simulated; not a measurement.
{"formula": "In2BiTe", "space_group": "R-3m", "property": "electron–phonon coupling and superconductivity", "method": {"name": "Harmonic phonons and their coupling to the electrons by linear response in r²SCAN, without spin–orbit coupling, and then the isotropic Eliashberg equations, with an assumed μ* of 0.13, the conventional value (arXiv:cond-mat/9604124), which we take at the phonons' root mean square energy", "program": "dft", "known_error": "In our tests on 39 superconductors it gave 0.3 to 5.5 times the measured transition temperature, and typically 1.3 times, on 20 its λ was typically 1.5 times the value inferred from experiment, and a few metals that hardly superconduct, or don't, got transitions of up to 12 K."}, "notes": ["The mesh of phonons stands for a supercell 12 Å wide. The electrons' smearing of 0.4 eV, with which the phonons were calculated, can hide a weak charge-density wave. For the sums over the Fermi surface, the phonons and their coupling were interpolated onto a much denser mesh.", "Spin–orbit coupling is left out, which may matter with Bi.", "Our own script gets the gap at 0 K, which is Δ and not 2Δ, from the isotropic transition by Mitrović's fit, the coherence length from that gap, and the penetration depth from λ and the plasma energy, as means over directions for a crystal without defects."], "caution": "Some of these results are doubtful; see the notes after them.", "values": {"electron_phonon_coupling_lambda": 0.67, "lambda_by_the_element_that_moves": {"In": 0.32, "Bi": 0.19, "Te": 0.16}, "three_lowest_branches_share_of_lambda_percent": 37, "most_strongly_coupled_share_of_the_zone_that_gives_half_of_lambda_percent": 41, "superconducting_temperature_K": 1.8, "superconducting_temperature_at_other_mu_star_K": {"0.10": 2.5, "0.16": 1.2}, "superconducting_temperature_anisotropic_K": 1.8, "superconducting_temperature_by_mcmillans_formula_K": 2.0, "superconducting_temperature_by_allen_and_dynes_formula_K": 2.0, "superconducting_gap_meV": 0.27, "gap_spread_percent": 20, "london_penetration_depth_nm": 43, "coherence_length_nm": 480, "sommerfeld_coefficient_with_phonon_enhancement_mJ_per_K2_per_mol_of_formula_units": 5.8, "states_of_both_spins_at_fermi_level_per_eV_per_atom": 0.37, "plasma_energy_eV": 5.9, "root_mean_square_fermi_speed_1e6_m_per_s": 1.04, "coupling_weighted_logarithmic_mean_phonon_energy_meV": 7.2, "coupling_weighted_root_mean_square_phonon_energy_meV": 8.7, "lambda_times_mean_square_phonon_energy_meV2": 51, "phonon_energy_below_which_half_of_lambda_lies_meV": 8.8, "highest_phonon_energy_meV": 14}, "structure": {"cell": {"a": 4.355, "c": 21.745}, "sites": [["In", "6c", 0, 0, 0.2514], ["Bi", "3a", 0, 0, 0], ["Te", "3b", 0, 0, 0.5]], "relaxed_in": "r²SCAN+rVV10", "starting_structure": "a calculated one from the Alexandria database"}, "ground_state": {"method": "r²SCAN+rVV10", "program": "dft", "energy_above_hull_meV_per_atom": 48, "magnetic_order": "none"}, "notes_on_the_results": {"notes": ["The values aren't for the structure given, but for the one to which it relaxes again in r²SCAN without dispersion forces, where its volume is 2.0% larger.", "The anisotropic transition temperature is from equations that let the gap vary over the Fermi surface, and follow the density of states away from the Fermi level. At a quarter of that temperature, the middle 90% of the states at the Fermi level have gaps of 0.24 to 0.29 meV, a spread of 20% of their mean.", "With an eighth of the points on the mesh for the Fermi surface, λ comes out within 1%, and the transition within 0.1 K. The full mesh's density of states is within 3% of the converged one. The phonons' own mesh wasn't refined. At q = (0, 0, 1.5) and q = (0.5, 0, 0.5) in the reciprocal axes of the cell that is given, where a distortion would double the primitive cell, the phonons are merely interpolated, so an instability there could be missed."]}, "run_times": {"this_property": ["r²SCAN single point (4 atoms, 108 k-points): 9 s on 4 vCPUs (Intel Xeon).", "r²SCAN relaxation (4 atoms, 392 k-points, 5 steps): 21 s on 4 vCPUs (Intel Xeon).", "r²SCAN relaxation (4 atoms, 2,025 k-points, 6 steps): 21 s on 16 vCPUs (Intel Xeon).", "r²SCAN DFPT electron–phonon coupling with its ground state, Boltzmann resistivity and Eliashberg equations (4 atoms, 432 k-points, 16-point q-mesh, 8,192-point fine k- and q-mesh): 5.0 min on 60 vCPUs (Intel Xeon).", "Together these used 5.1 vCPU-hours."]}}